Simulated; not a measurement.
{"formula": "C6H7BrN2O2", "space_group": "Fdd2", "property": "electric field gradients and quadrupole couplings", "method": {"name": "r²SCAN+rVV10", "program": "dft", "known_error": "In our tests on 74 crystals, 83 quadrupole couplings of various elements lay typically 10% from the measured ones, and within 25% four times in five, though small ones can be far off."}, "notes": ["The gradients are for atoms at rest. Vzz is the tensor's principal value of largest size. A coupling is the size of eQVzz/h, for the isotope's tabulated quadrupole moment Q (Stone, IAEA, INDC(NDS)-0833, 2021). A site's number counts its element's sites in the structure's order.", "Our tests had no ²H, and no ¹⁴N in a molecule. Where water or a CH₃, NH₃ or NH₄ group turns, a measured coupling is an average, and can be far smaller.", "The remaining notes are on the crystal's structure and ground state.", "In a crystal of molecules, the gap in r²SCAN+rVV10 was typically 35 to 45% narrower than by G₀W₀ in our tests."], "values": {"sites": {"C1": {"Vzz_1e21_V_per_m2": 2.79, "asymmetry": 0.18}, "C2": {"Vzz_1e21_V_per_m2": -3.44, "asymmetry": 0.28}, "C3": {"Vzz_1e21_V_per_m2": 3.3, "asymmetry": 0.25}, "C4": {"Vzz_1e21_V_per_m2": -3.06, "asymmetry": 0.7}, "C5": {"Vzz_1e21_V_per_m2": 3.52, "asymmetry": 0.3}, "C6": {"Vzz_1e21_V_per_m2": 2.95, "asymmetry": 0.25}, "H1": {"Vzz_1e21_V_per_m2": 2.26, "asymmetry": 0.05, "isotope": "2H", "quadrupole_coupling_size_MHz": 0.156, "highest_NQR_line_MHz": 0.119}, "H2": {"Vzz_1e21_V_per_m2": 2.65, "asymmetry": 0.04, "isotope": "2H", "quadrupole_coupling_size_MHz": 0.183, "highest_NQR_line_MHz": 0.139}, "H3": {"Vzz_1e21_V_per_m2": 2.77, "asymmetry": 0.07, "isotope": "2H", "quadrupole_coupling_size_MHz": 0.192, "highest_NQR_line_MHz": 0.147}, "H4": {"Vzz_1e21_V_per_m2": 3.04, "asymmetry": 0.03, "isotope": "2H", "quadrupole_coupling_size_MHz": 0.21, "highest_NQR_line_MHz": 0.159}, "H5": {"Vzz_1e21_V_per_m2": 2.83, "asymmetry": 0.04, "isotope": "2H", "quadrupole_coupling_size_MHz": 0.196, "highest_NQR_line_MHz": 0.149}, "H6": {"Vzz_1e21_V_per_m2": 2.75, "asymmetry": 0.04, "isotope": "2H", "quadrupole_coupling_size_MHz": 0.19, "highest_NQR_line_MHz": 0.145}, "H7": {"Vzz_1e21_V_per_m2": 2.73, "asymmetry": 0.06, "isotope": "2H", "quadrupole_coupling_size_MHz": 0.188, "highest_NQR_line_MHz": 0.144}, "O1": {"Vzz_1e21_V_per_m2": -22.1, "asymmetry": 0.66, "isotope": "17O", "quadrupole_coupling_size_MHz": 13.7, "highest_NQR_line_MHz": 3.83}, "O2": {"Vzz_1e21_V_per_m2": -21.9, "asymmetry": 0.69, "isotope": "17O", "quadrupole_coupling_size_MHz": 13.6, "highest_NQR_line_MHz": 3.78}, "N1": {"Vzz_1e21_V_per_m2": 2.38, "asymmetry": 0.77, "isotope": "14N", "quadrupole_coupling_size_MHz": 1.17, "highest_NQR_line_MHz": 1.11}, "N2": {"Vzz_1e21_V_per_m2": -2.63, "asymmetry": 0.1, "isotope": "14N", "quadrupole_coupling_size_MHz": 1.3, "highest_NQR_line_MHz": 1.01}, "Br": {"Vzz_1e21_V_per_m2": -5.29, "asymmetry": 0.18, "Vzz_axis": "at 81° to the line to its nearest atom, an H", "isotope": "79Br", "quadrupole_coupling_size_MHz": 39.5, "highest_NQR_line_MHz": 19.9}}}, "structure": {"cell": {"a": 20.509, "b": 29.214, "c": 5.026}, "sites": [["C", "16b", 0.0683, 0.0389, 0], ["C", "16b", 0.0711, 0.0787, 0.1486], ["C", "16b", 0.0988, 0.2973, 0.6908], ["C", "16b", 0.1011, 0.2575, 0.5395], ["C", "16b", 0.1084, 0.0026, 0.0703], ["C", "16b", 0.1118, 0.0835, 0.3673], ["H", "16b", 0.0002, 0.1106, 0.9129], ["H", "16b", -0.0023, 0.1228, 0.2406], ["H", "16b", 0.0356, 0.0363, 0.8311], ["H", "16b", 0.056, 0.1464, 0.0471], ["H", "16b", 0.0666, 0.3, 0.8606], ["H", "16b", 0.1077, 0.4709, 0.4581], ["H", "16b", 0.1129, 0.1151, 0.4794], ["O", "16b", 0.0348, 0.2195, 0.8374], ["O", "16b", 0.0525, 0.188, 0.4553], ["N", "16b", 0.0291, 0.1173, 0.0813], ["N", "16b", 0.0598, 0.2192, 0.6154], ["Br", "16b", 0.066, 0.4075, 0.0946]], "relaxed_in": "r²SCAN+rVV10", "starting_structure": "a measured one from the Crystallography Open Database"}, "ground_state": {"method": "r²SCAN+rVV10", "program": "dft", "energy_above_hull_meV_per_atom": 369, "magnetic_order": "none"}, "notes_on_the_results": {"notes": ["By Löwdin's projections, Br's p orbital along the axis of Vzz holds 1.95 electrons, and the two across it 1.87 each on average. These counts move charge from anions to cations, so they compare only between sites with like neighbours, and to about 0.03 electron. In our tests an imbalance of under 0.2 electron followed the gradient poorly.", "The remaining notes are on the crystal's structure and ground state.", "Its volume ends 5% smaller than in the measured structure from which it began. The calculation leaves out thermal and zero-point expansion."]}, "run_times": {"this_property": ["r²SCAN+rVV10 single point with electric field gradients (72 atoms, 81 k-points): 48 s on 16 vCPUs (Intel Xeon).", "r²SCAN+rVV10 single point (72 atoms, 81 k-points): 56 s on 16 vCPUs (Intel Xeon).", "Together these used 28 vCPU-minutes."]}}